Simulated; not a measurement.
{"formula": "Ho2Al", "space_group": "Pnma", "property": "surface energy and work function", "of": {"face": "(1 0 0)", "termination": "Ho, with Ho at 1.07 Å and Al at 1.20 Å beneath it as cut"}, "method": {"name": "r²SCAN on a slab", "program": "our DFT code", "known_error": "In our r²SCAN tests, work functions were 0.2 eV too low on average and up to 0.7 (37 faces of 16 crystals), and five elements' mean surface energies within 21% of measurement; compounds' are untested."}, "notes": ["The surface stress is rough: in our test on one face of a metal, it went from 0.8 to 1.9 N/m with the mesh and the thickness.", "The cut breaks 16.9 Ho–Al (3.13 to 3.40 Å) and 16.9 Ho–Ho (3.34 to 3.54 Å) bonds per nm², for the two new faces together.", "The slab is bare and stoichiometric. A learned potential (PET-OMat) chose its cut and starting positions, from which r²SCAN relaxed it. A reconstruction may have been missed, and no other thickness was tried.", "The remaining notes are on the crystal's structure and ground state.", "Ho is calculated as trivalent, with its 4f electrons held in the core, so their moment and levels are left out. Its PAW file is pslibrary's, regenerated with an added f projector that was set by agreement with VASP."], "caution": "The crystal's structure or ground state is in some doubt; see the notes after the results.", "values": {"surface_energy_J_per_m2": 1.31, "work_function_eV": 2.88, "tensile_surface_stress_averaged_over_directions_N_per_m": 1.0, "outer_atoms_move_out_from_slab_middle_A": {"Ho": -0.17}}, "structure": {"cell": {"a": 6.509, "b": 5.059, "c": 9.363}, "sites": [["Ho", "4c", 0.026, 0.25, 0.2098], ["Ho", "4c", 0.1903, 0.25, 0.5732], ["Al", "4c", 0.2108, 0.25, 0.8969]], "relaxed_in": "r²SCAN", "starting_structure": "a calculated one from the Materials Project", "slab": {"atoms": 24, "thickness_A": 13.0, "surface_cell": {"a": 5.06, "b": 9.36, "gamma": 90.0}}}, "ground_state": {"method": "r²SCAN", "program": "our DFT code", "energy_above_hull_meV_per_atom": 0, "magnetic_order_without_4f_moments": "none"}, "notes_on_the_results": {"notes": ["Another cut of this face gives 1.27 J/m², as the mean of its two sides.", "Another cut of this face gives 1.3 J/m², as the mean of its two sides.", "The remaining notes are on the crystal's structure and ground state.", "Learned potentials relaxed some other structures of this formula and put them higher, and DFT didn't calculate them, so one may still be lower."]}, "run_times": {"this_property": ["The learned potential PET-OMat, first guess at the structure, which DFT may not use (12 atoms): 9 s on 4 vCPUs (AMD EPYC).", "The learned potential PET-OMat, screening and relaxations of candidate slabs, 3 runs (at most 112 atoms): from 37 s (1 face) to 3.4 min (14 faces) on 16 vCPUs (AMD EPYC), summing to 4.8 min.", "Our DFT code, r²SCAN relaxation in a fixed cell, 7 runs (cell with vacuum): from 35 s (24 atoms, 32 k-points, 5 steps) to 1.9 min (48 atoms, 16 k-points, 5 steps) on 16 vCPUs (AMD EPYC), summing to 8.0 min.", "Our DFT code, r²SCAN single point, 11 runs: from 13 s (12 atoms, 693 k-points) to 2.4 min (48 atoms, 36 k-points, cell with vacuum) on 16 vCPUs (AMD EPYC), summing to 7.9 min.", "Together these used 5.5 vCPU-hours.", "These runs were for 7 cuts of its faces together."]}}